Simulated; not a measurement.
{"series": "added HX (3.9 per nm², or 1/2 for each (1×1) cell of the unreconstructed face), on bare Si(111), with adatoms and rest atoms (2×2)", "what_changes": "the halogen X", "about": "These values are gathered from the members' own records, and the series may have further members that aren't given here. A pair of members is compared in the methods that have both. The methods disagree on it if two put it in opposite orders, each by more than any stated margin, and it's otherwise too close to tell if one is within that margin. Signs are counted likewise. A percentage is null where the mean size is within the margin. Agreement between methods doesn't show that they're right.", "quantities": [{"quantity": "the mean energy of HX(g) → HX(surface, split or whole), in eV", "methods_and_checks": ["r²SCAN+rVV10, on the lowest structures that a search on learned potentials and DFT's relaxations found. A mean or a change counts from the starting surface. RPBE, rev-vdW-DF2 and HSE06 are single points on the r²SCAN+rVV10 structures and lattice, and of those only rev-vdW-DF2 has dispersion. The cell keeps the untreated lattice, so a modified layer can be strained. Energies have no zero-point, thermal or spin–orbit terms, and none is a barrier. Against measurements, r²SCAN+rVV10 overbound atoms on metals by a mean 12% of their bonds (28% for halogens), where RPBE erred by 5%, and its shifts of levels were off by 38%. Both missed our marks. No binding energy was checked on a semiconductor."], "members": [{"member": "F", "note": "Back bonds broken in the cell: 9. Added atoms that lie beneath a neighbour: 0. Atoms other than H, N, O, S and halogens that lie over 1.2 Å from the starting places that they best match: 3 Si (up to 3.4 Å). Still whole: 0 of the 6 HF. New bonds among the surface's own atoms: 3 Si–Si.", "r²SCAN+rVV10": -2.91, "RPBE": -2.38, "rev-vdW-DF2": -2.65, "HSE06": -2.78}, {"member": "Cl", "note": "Back bonds broken in the cell: 10. Added atoms that lie beneath a neighbour: 0. Atoms other than H, N, O, S and halogens that lie over 1.2 Å from the starting places that they best match: 3 Si (up to 5.4 Å). Still whole: 0 of the 6 HCl. New bonds among the surface's own atoms: 4 Si–Si.", "r²SCAN+rVV10": -2.74, "RPBE": -2.1, "rev-vdW-DF2": -2.52, "HSE06": -2.58}, {"member": "Br", "note": "Back bonds broken in the cell: 9. Added atoms that lie beneath a neighbour: 0. Atoms other than H, N, O, S and halogens that lie over 1.2 Å from the starting places that they best match: 3 Si (up to 3.4 Å). Still whole: 0 of the 6 HBr. New bonds among the surface's own atoms: 3 Si–Si.", "r²SCAN+rVV10": -2.81, "RPBE": -2.16, "rev-vdW-DF2": -2.59, "HSE06": -2.64}], "agreement": {"margin": 0.03, "all methods": {"on_each_member's_sign": {"agree": 3, "disagree": 0}, "on_each_pair's_order": {"agree": 3, "disagree": 0}}, "RPBE against r²SCAN+rVV10": {"on_each_member's_sign": {"agree": 3, "disagree": 0}, "on_each_pair's_order": {"agree": 3, "disagree": 0}, "mean_difference": 0.607, "mean_absolute_difference_as_percent_of_the_mean_size": 21.5, "mean_absolute_difference_in_changes_between_members_as_percent_of_their_mean_size": 70.6}, "rev-vdW-DF2 against r²SCAN+rVV10": {"on_each_member's_sign": {"agree": 3, "disagree": 0}, "on_each_pair's_order": {"agree": 3, "disagree": 0}, "mean_difference": 0.233, "mean_absolute_difference_as_percent_of_the_mean_size": 8.3, "mean_absolute_difference_in_changes_between_members_as_percent_of_their_mean_size": 23.5}, "HSE06 against r²SCAN+rVV10": {"on_each_member's_sign": {"agree": 3, "disagree": 0}, "on_each_pair's_order": {"agree": 3, "disagree": 0}, "mean_difference": 0.153, "mean_absolute_difference_as_percent_of_the_mean_size": 5.4, "mean_absolute_difference_in_changes_between_members_as_percent_of_their_mean_size": 23.5}}}, {"quantity": "the rise of the vacuum level over the slab's inside, in eV", "methods_and_checks": ["r²SCAN+rVV10, on the lowest structures that a search on learned potentials and DFT's relaxations found. A mean or a change counts from the starting surface. RPBE, rev-vdW-DF2 and HSE06 are single points on the r²SCAN+rVV10 structures and lattice, and of those only rev-vdW-DF2 has dispersion. The cell keeps the untreated lattice, so a modified layer can be strained. Energies have no zero-point, thermal or spin–orbit terms, and none is a barrier. Against measurements, r²SCAN+rVV10 overbound atoms on metals by a mean 12% of their bonds (28% for halogens), where RPBE erred by 5%, and its shifts of levels were off by 38%. Both missed our marks. No binding energy was checked on a semiconductor. A rebuilt layer's shift of levels depends on the structure that its search ended in, which all the methods share. In 76 such layers a second search moved it by a mean 22% (0.24 eV) in r²SCAN+rVV10, and by up to 2 eV, with a change of sign. It moved 78 plain overlayers' shifts by a mean 4%, and seven of those by 0.05 to 0.5 eV."], "members": [{"member": "F", "r²SCAN+rVV10": 0.46, "RPBE": 0.48, "rev-vdW-DF2": 0.5, "HSE06": 0.58}, {"member": "Cl", "r²SCAN+rVV10": 0.32, "RPBE": 0.35, "rev-vdW-DF2": 0.36, "HSE06": 0.44}, {"member": "Br", "r²SCAN+rVV10": 0.3, "RPBE": 0.31, "rev-vdW-DF2": 0.33, "HSE06": 0.41}], "agreement": {"margin": 0.03, "all methods": {"on_each_member's_sign": {"agree": 3, "disagree": 0}, "on_each_pair's_order": {"agree": 2, "disagree": 0, "too_close_to_tell": 1}}, "RPBE against r²SCAN+rVV10": {"on_each_member's_sign": {"agree": 3, "disagree": 0}, "on_each_pair's_order": {"agree": 2, "disagree": 0, "too_close_to_tell": 1}, "mean_difference": 0.02, "mean_absolute_difference_as_percent_of_the_mean_size": 5.6, "mean_absolute_difference_in_changes_between_members_as_percent_of_their_mean_size": 12.5}, "rev-vdW-DF2 against r²SCAN+rVV10": {"on_each_member's_sign": {"agree": 3, "disagree": 0}, "on_each_pair's_order": {"agree": 2, "disagree": 0, "too_close_to_tell": 1}, "mean_difference": 0.0367, "mean_absolute_difference_as_percent_of_the_mean_size": 10.2, "mean_absolute_difference_in_changes_between_members_as_percent_of_their_mean_size": 6.2}, "HSE06 against r²SCAN+rVV10": {"on_each_member's_sign": {"agree": 3, "disagree": 0}, "on_each_pair's_order": {"agree": 2, "disagree": 0, "too_close_to_tell": 1}, "mean_difference": 0.117, "mean_absolute_difference_as_percent_of_the_mean_size": 32.4, "mean_absolute_difference_in_changes_between_members_as_percent_of_their_mean_size": 6.3}}}, {"quantity": "the energy to take off SiHX(g), in eV", "methods_and_checks": ["r²SCAN+rVV10. Each value is one local removal from the lowest structure that a search found, with ligands from within 5 Å. What stays behind was only relaxed, so a value is an upper bound, and can jump by several eV between members with the atom that was within reach and how well its hole heals. All the methods share those structures, so their agreement doesn't make such a jump a trend in etching. None has been checked against a measurement. RPBE, rev-vdW-DF2 and HSE06 are single points on the r²SCAN+rVV10 structures and lattice, and of those only rev-vdW-DF2 has dispersion. The cell keeps the untreated lattice, so a modified layer can be strained. Energies have no zero-point, thermal or spin–orbit terms, and none is a barrier."], "members": [{"member": "F", "note": "Bonds cut: 2 Si–Si. It had 2 of its 2 ligands already.", "r²SCAN+rVV10": 4.47, "RPBE": 3.6, "rev-vdW-DF2": 3.97, "HSE06": 4.18}, {"member": "Br", "note": "Bonds cut: 2 Si–Si. It had 2 of its 2 ligands already.", "r²SCAN+rVV10": 4.57, "RPBE": 3.39, "rev-vdW-DF2": 4.1, "HSE06": 4.12}], "agreement": {"margin": 0.03, "all methods": {"on_each_member's_sign": {"agree": 2, "disagree": 0}, "on_each_pair's_order": {"agree": 0, "disagree": 1}}, "RPBE against r²SCAN+rVV10": {"on_each_member's_sign": {"agree": 2, "disagree": 0}, "on_each_pair's_order": {"agree": 0, "disagree": 1}, "mean_difference": -1.02, "mean_absolute_difference_as_percent_of_the_mean_size": 22.7, "mean_absolute_difference_in_changes_between_members_as_percent_of_their_mean_size": 310.0}, "rev-vdW-DF2 against r²SCAN+rVV10": {"on_each_member's_sign": {"agree": 2, "disagree": 0}, "on_each_pair's_order": {"agree": 1, "disagree": 0}, "mean_difference": -0.485, "mean_absolute_difference_as_percent_of_the_mean_size": 10.7, "mean_absolute_difference_in_changes_between_members_as_percent_of_their_mean_size": 30.0}, "HSE06 against r²SCAN+rVV10": {"on_each_member's_sign": {"agree": 2, "disagree": 0}, "on_each_pair's_order": {"agree": 0, "disagree": 1}, "mean_difference": -0.37, "mean_absolute_difference_as_percent_of_the_mean_size": 8.2, "mean_absolute_difference_in_changes_between_members_as_percent_of_their_mean_size": 160.0}}}, {"quantity": "the energy to take off SiX₂(g), in eV", "methods_and_checks": ["r²SCAN+rVV10. Each value is one local removal from the lowest structure that a search found, with ligands from within 5 Å. What stays behind was only relaxed, so a value is an upper bound, and can jump by several eV between members with the atom that was within reach and how well its hole heals. All the methods share those structures, so their agreement doesn't make such a jump a trend in etching. None has been checked against a measurement. RPBE, rev-vdW-DF2 and HSE06 are single points on the r²SCAN+rVV10 structures and lattice, and of those only rev-vdW-DF2 has dispersion. The cell keeps the untreated lattice, so a modified layer can be strained. Energies have no zero-point, thermal or spin–orbit terms, and none is a barrier."], "members": [{"member": "F", "note": "Bonds cut: 2 Si–Si, 1 Si–H and 1 Si–F. It had 1 of its 2 ligands, and took 1 from other atoms. With the rest in its lowest known form it would be 2.68 eV in r²SCAN+rVV10.", "r²SCAN+rVV10": 3.54, "RPBE": 2.9, "rev-vdW-DF2": 3.3, "HSE06": 3.33}, {"member": "Cl", "note": "Bonds cut: 3 Si–Si, 1 Si–H and 2 Si–Cl. It had none of its 2 ligands, and took 2 from other atoms.", "r²SCAN+rVV10": 4.88, "RPBE": 3.77, "rev-vdW-DF2": 4.55, "HSE06": 4.49}, {"member": "Br", "note": "Bonds cut: 2 Si–Si, 1 Si–H and 1 Si–Br. It had 1 of its 2 ligands, and took 1 from other atoms.", "r²SCAN+rVV10": 4.14, "RPBE": 2.96, "rev-vdW-DF2": 3.92, "HSE06": 3.66}], "agreement": {"margin": 0.03, "all methods": {"on_each_member's_sign": {"agree": 3, "disagree": 0}, "on_each_pair's_order": {"agree": 3, "disagree": 0}}, "RPBE against r²SCAN+rVV10": {"on_each_member's_sign": {"agree": 3, "disagree": 0}, "on_each_pair's_order": {"agree": 3, "disagree": 0}, "mean_difference": -0.977, "mean_absolute_difference_as_percent_of_the_mean_size": 23.3, "mean_absolute_difference_in_changes_between_members_as_percent_of_their_mean_size": 40.3}, "rev-vdW-DF2 against r²SCAN+rVV10": {"on_each_member's_sign": {"agree": 3, "disagree": 0}, "on_each_pair's_order": {"agree": 3, "disagree": 0}, "mean_difference": -0.263, "mean_absolute_difference_as_percent_of_the_mean_size": 6.3, "mean_absolute_difference_in_changes_between_members_as_percent_of_their_mean_size": 8.2}, "HSE06 against r²SCAN+rVV10": {"on_each_member's_sign": {"agree": 3, "disagree": 0}, "on_each_pair's_order": {"agree": 3, "disagree": 0}, "mean_difference": -0.36, "mean_absolute_difference_as_percent_of_the_mean_size": 8.6, "mean_absolute_difference_in_changes_between_members_as_percent_of_their_mean_size": 20.1}}}, {"quantity": "the energy to take off SiX₄(g), in eV", "methods_and_checks": ["r²SCAN+rVV10. Each value is one local removal from the lowest structure that a search found, with ligands from within 5 Å. What stays behind was only relaxed, so a value is an upper bound, and can jump by several eV between members with the atom that was within reach and how well its hole heals. All the methods share those structures, so their agreement doesn't make such a jump a trend in etching. None has been checked against a measurement. RPBE, rev-vdW-DF2 and HSE06 are single points on the r²SCAN+rVV10 structures and lattice, and of those only rev-vdW-DF2 has dispersion. The cell keeps the untreated lattice, so a modified layer can be strained. Energies have no zero-point, thermal or spin–orbit terms, and none is a barrier."], "members": [{"member": "F", "note": "Bonds cut: 2 Si–Si, 1 Si–H and 3 Si–F. It had 1 of its 4 ligands, and took 3 from other atoms. With the rest in its lowest known form it would be 2.40 eV in r²SCAN+rVV10.", "r²SCAN+rVV10": 3.1, "RPBE": 2.81, "rev-vdW-DF2": 3.31, "HSE06": 3.06}, {"member": "Cl", "note": "Bonds cut: 3 Si–Cl and 3 Si–Si. It had 1 of its 4 ligands, and took 3 from other atoms.", "r²SCAN+rVV10": 6.71, "RPBE": 5.17, "rev-vdW-DF2": 6.57, "HSE06": 6.31}, {"member": "Br", "note": "Bonds cut: 3 Si–Si, 1 Si–H and 4 Si–Br. It had none of its 4 ligands, and took 4 from other atoms.", "r²SCAN+rVV10": 4.7, "RPBE": 3.17, "rev-vdW-DF2": 4.43, "HSE06": 4.16}], "agreement": {"margin": 0.03, "all methods": {"on_each_member's_sign": {"agree": 3, "disagree": 0}, "on_each_pair's_order": {"agree": 3, "disagree": 0}}, "RPBE against r²SCAN+rVV10": {"on_each_member's_sign": {"agree": 3, "disagree": 0}, "on_each_pair's_order": {"agree": 3, "disagree": 0}, "mean_difference": -1.12, "mean_absolute_difference_as_percent_of_the_mean_size": 23.2, "mean_absolute_difference_in_changes_between_members_as_percent_of_their_mean_size": 34.6}, "rev-vdW-DF2 against r²SCAN+rVV10": {"on_each_member's_sign": {"agree": 3, "disagree": 0}, "on_each_pair's_order": {"agree": 3, "disagree": 0}, "mean_difference": -0.0667, "mean_absolute_difference_as_percent_of_the_mean_size": 4.3, "mean_absolute_difference_in_changes_between_members_as_percent_of_their_mean_size": 13.3}, "HSE06 against r²SCAN+rVV10": {"on_each_member's_sign": {"agree": 3, "disagree": 0}, "on_each_pair's_order": {"agree": 3, "disagree": 0}, "mean_difference": -0.327, "mean_absolute_difference_as_percent_of_the_mean_size": 6.8, "mean_absolute_difference_in_changes_between_members_as_percent_of_their_mean_size": 13.9}}}]}